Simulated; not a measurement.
{"formula": "CdSe", "space_group": "P6_3mc", "property": "point defect", "of": {"defect": "Br on Se's site", "site": ["Se", "2b", "1/3", "2/3", 0.4379]}, "method": {"name": "HSE06 supercell at one k-point, with the atoms held where r²SCAN+rVV10 left them after a search in PBEsol, and corrected for its size", "program": "VASP 6.6.1, with our DFT code for the band gap and the permittivities, and pydefect 0.10.1 for the correction", "known_error": "Twenty donors' levels were 0.13 eV from measured ones on average, but the eight deeper than 0.1 eV were 0.3 off and the worst 1.2."}, "notes": ["Only the nearest neighbours are listed, so longer bonds may be left out.", "A shallow level's depth isn't the hybrid's own, since the model takes its mass and permittivity from the study in r²SCAN.", "The remaining notes are on the crystal's structure and ground state.", "A crystal with this formula and space group has been made, but this one began from another, predicted structure, and needn't have the same arrangement of atoms."], "caution": "Some of these results are doubtful; see the notes after them.", "values": {"host_band_gap_eV": 1.55, "stable_charges": [1, 0], "transition_levels": [{"charges": "+1/0", "above_valence_band_eV": 1.54, "below_conduction_band_eV": 0.02, "kind": "shallow donor"}]}, "structure": {"cell": {"a": 4.316, "c": 14.081}, "sites": [["Cd", "2a", 0, 0, 0], ["Cd", "2b", "1/3", "2/3", 0.2501], ["Se", "2a", 0, 0, 0.1877], ["Se", "2b", "1/3", "2/3", 0.4379]], "relaxed_in": "r²SCAN+rVV10", "starting_structure": "a calculated one from the Open Quantum Materials Database"}, "ground_state": {"method": "r²SCAN+rVV10", "program": "our DFT code", "energy_above_hull_meV_per_atom": 0, "magnetic_order": "none"}, "notes_on_the_results": {"notes": ["Charges from +1 to −1 were calculated, in a supercell of 56 atoms whose images lie 11.4 Å apart. There, at one mean-value k-point, away from Γ, VASP relaxed ten defect structures with PBEsol, and then, with r²SCAN+rVV10, the best at each charge that the defect held. A relaxation stops, often at its first step in the second functional, once it is predicted to gain under 4 meV more in the first or 8 meV in the second, and that gain is counted. One that runs out of steps may have up to 50 meV left. The size correction (after Kumagai and Oba) uses a static permittivity of 9.7 to 9.9 by axis. Of two sites it is on the one that is lowest at a charge of +1, by 0.01 eV in PBEsol. Its other charges were started only there, and on another site its levels may differ.", "VASP then ran HSE06 on two of the defect's structures and on the perfect cell, with the atoms held. Those are the states that were stable in r²SCAN or might become so, and the hybrid hasn't tested any other charge. The valence-band top is the perfect cell's highest level, moved by r²SCAN's step from its k-point to the true top, and the gap of 1.6 eV is HSE06's by our DFT code.", "As the Fermi level rises through the gap, the defect's charge goes from +1 to 0. (+1/0) is shallow: no deeper state of its electron was found, and a hydrogen-like model with a calculated band mass of 0.11 free-electron masses binds it by roughly 0.016 eV. No negative state was found to be stable in the gap.", "Counting from the valence-band top, the study from r²SCAN+rVV10's energies, in the same gap, has (+1/0) shallow, about 0.016 eV from the conduction-band bottom by a hydrogen-like model.", "At a charge of +1, it has 4 Cd at 2.86 to 2.90 Å, where Se had 4 Cd at 2.64 Å.", "In HSE06 some of the charge is in a band at a charge of 0, so that state is left out.", "At a charge of −1 the extra electrons spread widely from each of the search's usual starting structures that settled in PBEsol, whose conduction band lies too low. So four distorted starting structures were relaxed again at a k-point where that band lies 0.90 eV higher. The lowest structure that kept those electrons localised was relaxed in r²SCAN+rVV10 at the usual k-point, and kept them there too.", "These further numbers aren't settled. A state at a charge of 0 isn't counted, since some of the charge is in a band. If it is counted, then by HSE06's own states, at +1 and 0, (+1/0) lies 0.77 eV inside the conduction band. The energy of so spread an electron depends on the cell. At its one k-point, the perfect crystal's lowest empty level lies 1.07 eV above the conduction-band bottom, and the electron gains up to 0.08 eV by exchange with itself.", "The remaining notes are on the crystal's structure and ground state.", "At its size, the gap in r²SCAN+rVV10 is typically 20 to 40% too narrow, by our tests, and can be under half the real one."]}, "run_times": {"this_property": ["Our DFT code, r²SCAN single point, 2 runs (8 atoms): 8 s (54 k-points) and 14 s (243 k-points) on 4 vCPUs (AMD EPYC).", "Our DFT code, r²SCAN single point with band energies, 3 runs (8 atoms): from 9 s (54 k-points, bands at 3 k-points) to 13 s (54 k-points, bands at 46 k-points) on 4 vCPUs (AMD EPYC), summing to 34 s.", "Our DFT code, HSE06 single point (8 atoms, 98 k-points): 45 s on 16 vCPUs (AMD EPYC).", "Our DFT code, r²SCAN DFPT Γ-point phonons, permittivity and Born charges with their ground state (8 atoms, 147 k-points, 400-point k-mesh for the density and further k-points of its own for the field's response): 86 s on 16 vCPUs (AMD EPYC).", "pydefect, finite-size charge corrections, 11 runs: 2 s each on 4 vCPUs, summing to 22 s.", "Its runs, timed or not, include those on the perfect crystal, and the semilocal search for the defect's structures."]}}